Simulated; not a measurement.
{"formula": "Cs3Br2F", "space_group": "Cmcm", "property": "orbital make-up of the electronic states", "method": {"name": "r²SCAN+rVV10, with Löwdin's projections of the states", "program": "our DFT code", "known_error": "In our tests on 61 crystals, our DFT code and VASP agreed within 0.05 eV on a centre and 1 point on a share nine times in ten, but another choice of orbitals often changes a share by 10 to 60% of itself, and typically moves a centre by 0.1 eV, or by 0.3 for an early metal's d and 0.7 for a metal's p."}, "notes": ["Our DFT code projects the states on free atoms' orbitals, made orthogonal by Löwdin's method, and our own script averages over energy, so counts and shares are approximate.", "A shell's centre is the mean energy of the middle 80% of its filled states, over all its element's atoms, and its marks are the means around their 10% and 90% points. Its count includes its share of the bonds, so a formally empty shell has one too.", "What a shell has below the lowest energy that is counted, as in the 2s bands of N, O and F, is left out, so its count can be short.", "Energies are from the valence-band top, and states are counted down to −12 eV, or −17 for Cs 5p. A shell may have gaps between its marks, so its centre is a mean and needn't be a level. Weight in a distant band can pull a mark far out, and the centre too.", "The shares of the highest filled and the lowest empty state are means over any states that are degenerate with them. Those within 0.3 eV can differ, since a flatter band nearby can outweigh that state.", "The empty d shell of Cs isn't projected on, so the other atoms' shares take in part of that weight.", "These states are calculated without spin–orbit coupling, which would split Br 4p and Cs 5p.", "The remaining notes are on the crystal's structure and ground state.", "The gap of a halide in r²SCAN+rVV10 is typically 25 to 35% too narrow, by our tests."], "caution": "Some of these results are doubtful; see the notes after them.", "values": {"filled_shells": {"Cs 5p": {"electrons_per_atom": 6.0, "centre_eV": -6.65, "lower_mark_eV": -7.0, "upper_mark_eV": -6.3}, "Br 4p": {"electrons_per_atom": 5.8, "centre_eV": -0.69, "lower_mark_eV": -1.1, "upper_mark_eV": -0.4}, "F 2p": {"electrons_per_atom": 5.9, "centre_eV": -1.53, "lower_mark_eV": -2.3, "upper_mark_eV": -1.3}}, "shares_within_0.3_eV_of_the_valence_band_top_percent": {"Br 4p": 97, "the rest": 2}, "shares_within_0.3_eV_of_the_conduction_band_bottom_percent": {"Br 4p": 2, "the rest": 98}, "shares_of_the_highest_filled_state_percent": {"Br 4p": 97, "F 2p": 1, "the rest": 2}, "shares_of_the_lowest_empty_state_percent": {"Br 4p": 1, "the rest": 99}}, "structure": {"cell": {"a": 4.566, "b": 24.963, "c": 8.174}, "sites": [["Cs", "4c", 0, 0.2171, 0.25], ["Cs", "8f", 0, 0.4175, 0.0111], ["Br", "4c", 0, 0.0065, 0.25], ["Br", "4c", 0, 0.8303, 0.25], ["F", "4c", 0, 0.6535, 0.25]], "relaxed_in": "r²SCAN+rVV10", "starting_structure": "a calculated one from the Alexandria database"}, "ground_state": {"method": "r²SCAN+rVV10", "program": "our DFT code", "energy_above_hull_meV_per_atom": 49, "magnetic_order": "none"}, "notes_on_the_results": {"notes": ["The highest energy at which Cs 5p holds most of the states is −6.19 eV, and the next band begins 4.40 eV above that.", "The rest of the states lies in shells that aren't named, such as most elements' outer s, or in no orbital, as between the atoms. At the conduction-band bottom it is so large that the named shells are a poor description. Most metals' empty p shells aren't projected on, so their neighbours' counts and shares take in part of that weight."]}, "run_times": {"this_property": ["Our DFT code, r²SCAN+rVV10 single point with density of states (12 atoms, 108 k-points, 1,183-point k-mesh for the density of states): 77 s on 16 vCPUs (Intel Xeon)."]}}